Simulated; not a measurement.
{"formula": "LiTc2Br8", "space_group": "P1", "property": "refractive index and optical absorption", "method": {"name": "r²SCAN+rVV10 by independent particles, moved to HSE06's gap, without excitons, local fields, phonons or spin–orbit coupling", "program": "dft", "known_error": "We have no test on magnets, and in our tests on 54 other crystals with direct gaps over 1.2 eV, it missed the refractive index measured below the gap by 3% on average."}, "notes": ["In a magnet one shift for all transitions is crude, and those within an ion's own shell, which colour many such crystals, are missing. Local fields would lower the index and the absorption most for light polarised perpendicular to its layers. In our tests on four layered semiconductors, that index less the one within the layers was 0.2 to 0.6 too high, so a large birefringence may be half the real one, and a small one many times too small or of the wrong sign.", "The onsets share the error of HSE06's gap. In our one test on a magnet of a 4d or 5d metal HSE06's gap was about 2 eV wider than the measured one, and in 44 magnetic insulators of 3d metals it missed by 0.7 eV on average.", "The remaining notes are on the crystal's structure and ground state.", "Without a U, the gap in r²SCAN+rVV10 of a compound with moments on an open d shell can be several times too narrow.", "r²SCAN+rVV10 can choose the wrong magnetic order, or give one to a crystal that really has none."], "caution": "Some of these results are doubtful; see the notes after them.", "values": {"refractive_index_at_long_wavelengths": 2.54, "electronic_permittivity": 6.46, "refractive_index_at_589_nm": 2.47, "refractive_index_at_589_nm_by_polarisation": {"at 31° from a": 1.94, "at 33° from b": 2.56, "at 33° from c": 2.83}, "birefringence_at_long_wavelengths": 0.589, "birefringence_at_589_nm": 0.887, "abbe_number": null, "onset_of_direct_absorption_at_1_per_μm_eV": 1.22, "onset_above_band_gap_eV": 0.0, "onset_of_direct_absorption_at_10_per_μm_eV": 1.3, "direct_absorption_at_589_nm_per_μm": 1.9, "efficiency_of_an_ideal_solar_cell_0.5_μm_thick_by_direct_absorption_percent": 30.0}, "structure": {"cell": {"a": 6.288, "b": 6.548, "c": 7.566, "alpha": 107.43, "beta": 89.35, "gamma": 99.48}, "sites": [["Li", "1a", 0, 0, 0], ["Tc", "1a", -0.0352, 0.9936, 0.4679], ["Tc", "1a", 0.4978, 1.0022, 0.7138], ["Br", "1a", 0.1152, 0.7687, 0.6547], ["Br", "1a", 0.0873, 0.747, 0.1789], ["Br", "1a", 0.3714, 0.2444, 1.0044], ["Br", "1a", 0.3492, 0.221, 0.5259], ["Br", "1a", 0.6034, 0.7669, 0.8842], ["Br", "1a", 0.6073, 0.7482, 0.4097], ["Br", "1a", 0.8572, 0.2505, 0.7743], ["Br", "1a", 0.8634, 0.2358, 0.3039]], "relaxed_in": "r²SCAN+rVV10", "starting_structure": "a calculated one from the Alexandria database"}, "ground_state": {"method": "r²SCAN+rVV10", "program": "dft", "energy_above_hull_meV_per_atom": 20, "magnetic_order": "antiferromagnetic"}, "notes_on_the_results": {"notes": ["Every transition is moved up by 0.57 eV, which makes the least direct gap 1.22 eV, as in HSE06. That is also its band gap.", "The transition across r²SCAN+rVV10's least direct gap is weak: its Kane energy 2|p|²/m is 0.04 eV, as a mean over polarisations. No transition at that point up to 3.0 eV higher has a mean Kane energy of 1 eV. But absorption is strong just above that gap, so the transition across the least direct gap doesn't describe the edge.", "Some polarisation reaches 1 per μm at 1.22 eV, and each has done so by 1.42 eV. But they don't all reach it at once until 2.14 eV.", "Up to 8 eV, the mean ε₂, smoothed by 0.1 eV, has peaks of 6.1 at 1.4 eV and 5.2 at 5.2 eV.", "Light of 589 nm lies above the direct gap, so the index there is the real part of a complex one, which we haven't tested and which can change fast with the wavelength. The mean index rises by 0.5701 from 656 to 486 nm, for an Abbe number of 2.6, which doesn't count, since the crystal absorbs at or near those wavelengths.", "Sunlight (AM1.5G) offers 39.2 mA/cm² above the band gap of 1.22 eV, of which a film 500 nm thick on a mirror, with no reflection at its front, absorbs 35.5. With only the radiative loss of a perfect absorber with that gap, a film's efficiency would be 30.0%.", "The remaining notes are on the crystal's structure and ground state.", "The crystal's relaxation moved far from the starting structure."]}, "run_times": {"this_property": ["HSE06 single point with band energies (22 atoms, 16 k-points, bands at 5 k-points, spin-polarised): 2.3 min on 32 vCPUs (Intel Xeon).", "r²SCAN+rVV10 single point with independent-particle optics (22 atoms, 72 k-points, 36-point k-mesh for the optics, 214 bands, k·p interpolation between the k-points, spin-polarised): 4.2 min on 16 vCPUs (Intel Xeon).", "r²SCAN+rVV10 single point with independent-particle optics (22 atoms, 72 k-points, 1 k-point for the optics, 54 empty bands, spin-polarised): 3.1 min on 16 vCPUs (Intel Xeon).", "Together these used 3.2 vCPU-hours."]}}